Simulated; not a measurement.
{"formula": "Ca2Ga2O2Se3", "space_group": "P-3m1", "property": "effective masses", "method": {"name": "r²SCAN+rVV10 without spin–orbit coupling or phonons, as the bare bands' conductivity masses, averaged over each edge's carriers at 300 K", "program": "The DFT code and BoltzTraP2 26.3.1"}, "notes": ["A carrier's mass is the harmonic mean over directions.", "The distance to the next band is the least at one k-point, among the states within 0.1 eV of the edge.", "Values are capped at 50 mₑ. A heavier mass is only rough, and the interpolation's noise can make it far too light."], "caution": "Some of these results are doubtful; see the notes after them.", "values": {"electron_mass_mₑ": 0.2, "electron_masses_by_direction_mₑ": {"in the ab plane": 0.15, "along c": 0.94}, "electron_density_of_states_mass_mₑ": 0.25, "effective_density_of_conduction_states_at_300_K_per_cm3": 3.1e+18, "conduction_bottom_at": "Γ", "distance_to_the_next_conduction_band_eV": 0.45, "hole_mass_mₑ": 1.2, "hole_masses_by_direction_mₑ": {"in the ab plane": 0.81, "along c": "over 50"}, "hole_density_of_states_mass_mₑ": 2.8, "effective_density_of_valence_states_at_300_K_per_cm3": 1.2e+20, "valence_top_at": "Γ", "distance_to_the_next_valence_band_eV": 0.0}, "structure": {"cell": {"a": 3.812, "c": 14.807}, "sites": [["Ca", "2d", "1/3", "2/3", 0.1233], ["Ga", "2d", "1/3", "2/3", 0.6859], ["O", "2d", "1/3", "2/3", 0.8057], ["Se", "1a", 0, 0, 0], ["Se", "2d", "1/3", "2/3", 0.3881]], "relaxed_in": "r²SCAN+rVV10", "starting_structure": "a calculated one, made by putting other elements into a structure from the Materials Project or the Crystallography Open Database and relaxing it with the learned potential PET-OMat"}, "ground_state": {"method": "r²SCAN+rVV10", "program": "dft", "energy_above_hull_meV_per_atom": 70, "magnetic_order": "none"}, "notes_on_the_results": {"notes": ["Holes, whose edge lies at Γ: 0.81 mₑ in the ab plane and 2400 along c, with a harmonic mean of 1.22. Their density-of-states mass, with all bands and valleys, is 2.77 mₑ. Two bands meet at the edge, to within 5 meV.", "The gap of these bands, 0.25 eV, is well under HSE06's with spin–orbit coupling, 0.53, so a light band's mass is probably too light.", "The remaining notes are on the crystal's structure and ground state.", "In r²SCAN+rVV10, a gap as narrow as this crystal's is often half the real one, or less."], "on_the_method": {"known_error": "These bands' gap is far from HSE06's, which our tests don't cover, and a light band's mass can then be off by a factor of two or more."}}, "run_times": {"this_property": ["r²SCAN+rVV10 single point with band energies, 3 runs (9 atoms, 144 k-points): from 9 s (bands at 1 k-point) to 13 s (bands at 52 k-points) on 4 vCPUs (AMD EPYC), summing to 35 s.", "r²SCAN+rVV10 single point with band energies, 4 runs (9 atoms, 144 k-points): from 8 s (bands at 105 k-points) to 15 s (bands at 320 k-points) on 16 vCPUs (AMD EPYC), summing to 43 s.", "BoltzTraP2, band interpolation and Boltzmann transport (9 atoms, 3 bands, 243 irreducible k-points): 24 s on 4 vCPUs (AMD EPYC).", "Together these used 15 vCPU-minutes."]}}